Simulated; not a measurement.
{"formula": "BaZnMnTe3", "space_group": "Cmcm", "property": "altermagnetism and spin splitting", "method": {"name": "r²SCAN+rVV10", "program": "dft", "known_error": "Its classing of a given order agreed with a second analysis for all 137 antiferromagnets in our tests, and r²SCAN overstated the largest splitting by 40% in the one metal that we set against photoemission (Yang et al., arXiv:2405.12575)."}, "notes": ["These values belong to the calculated collinear order, which may well not be the real one, and another order would have others.", "The remaining notes are on the crystal's structure and ground state.", "Without a U, the gap in r²SCAN+rVV10 of a compound with moments on an open d shell can be several times too narrow.", "r²SCAN+rVV10 can choose the wrong magnetic order, or give one to a crystal that really has none."], "caution": "Some of these results are doubtful; see the notes after them.", "structure": {"cell": {"a": 4.37, "b": 14.768, "c": 11.13}, "sites": [["Ba", "4c", 0, 0.244, 0.25], ["Zn", "4c", 0, 0.534, 0.25], ["Mn", "4a", 0, 0, 0], ["Te", "4c", 0, 0.9295, 0.25], ["Te", "8f", 0, 0.3691, 0.5526]], "relaxed_in": "r²SCAN+rVV10", "starting_structure": "a calculated one from the Open Quantum Materials Database"}, "values": {"is_altermagnet": true, "largest_spin_moment_within_a_sphere_μB": 4.52, "wave_type": "d", "mean_splitting_in_the_top_1_eV_of_filled_states_eV": 0.022, "mean_splitting_in_the_bottom_1_eV_of_empty_states_eV": 0.024, "largest_splitting_in_those_filled_states_eV": 0.123, "is_clearly_below_other_sorts_of_order": false, "best_other_order_less_best_altermagnet_meV_per_magnetic_atom": -0.3}, "ground_state": {"method": "r²SCAN+rVV10", "program": "dft", "energy_above_hull_meV_per_atom": 61, "magnetic_order": "antiferromagnetic"}, "notes_on_the_results": {"notes": ["In the calculated order, spins are parallel out to 4.37 Å, and opposed in all of the Mn–Mn pairs at 5.56 Å and in all at 7.08 Å. The real crystal's pattern can be another.", "It is an altermagnet, of d-wave type. No translation or inversion takes one spin's atoms to the other's, but a twofold rotation does. So the two spins' bands are split, with a sign that changes across two surfaces through Γ. Of the orders that were searched, the best that isn't an altermagnet lies within 0.5 meV per Mn of it, which is too close to rank. That compares the best order of each sort on the structure and k-points of the search's rougher runs, and so leaves out what each gains by relaxing. An order that alternates from cell to cell is no altermagnet. For each of the 5 distinct ways to double the cell, the one that is most like this order was also run, with no atom moved from this order's own relaxed structure. The lowest of those, which alternates across the (010) planes, lies within 0.5 meV per Mn of it, which is too close to rank. The energy that is given for the best other order counts the lowest of the doubled cells too.", "The splittings leave out spin–orbit coupling, and are between each band and the same band of the other spin at its k-point. A mean splitting is over a mesh of 251 k-points that is skewed to keep off the planes where symmetry allows no splitting. The largest splitting found in the top 1 eV of the filled states is 0.12 eV, between −0.57 and −0.45 eV from the valence top, at a point near k = (0.3, 0.5, 0.25). Bands are paired in order of energy, which understates a splitting where they cross. Here k is in the reciprocal axes of the conventional cell."]}, "run_times": {"this_property": ["r²SCAN+rVV10 single point with band energies (12 atoms, 120 k-points, bands at 125 k-points, spin-polarised): 37 s on 16 vCPUs (AMD EPYC).", "r²SCAN+rVV10 single point, 6 runs (spin-polarised): from 11 s (12 atoms, 80 k-points) to 26 s (24 atoms, 40 k-points) on 16 vCPUs (AMD EPYC), summing to 2.0 min.", "Together these used 42 vCPU-minutes."]}}